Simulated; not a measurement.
{"formula": "Sr3AuGe3", "space_group": "C2/m", "property": "electric field gradients and quadrupole couplings", "method": {"name": "r²SCAN", "program": "dft", "known_error": "These runs use's own PAW data, which differ from the ground state's."}, "notes": ["The gradients are for atoms at rest. Vzz is the tensor's principal value of largest size. A coupling is the size of eQVzz/h, for the isotope's tabulated quadrupole moment Q (Stone, IAEA, INDC(NDS)-0833, 2021). A site's number counts its element's sites in the structure's order.", "Spin–orbit coupling is left out, which can move the gradients at and beside Au. In our tests it moved some heavy elements' by next to nothing, and Bi's in Bi₂Se₃ by over half."], "caution": "Some of these results are doubtful; see the notes after them.", "structure": {"cell": {"a": 11.49, "b": 4.633, "c": 15.226, "beta": 110.03}, "sites": [["Sr", "4i", 0.0413, 0, 0.2778], ["Sr", "4i", 0.1727, 0, 0.577], ["Sr", "4i", 0.3092, 0, 0.8929], ["Au", "4i", 0.4143, 0, 0.1287], ["Ge", "4i", 0.0571, 0, 0.9454], ["Ge", "4i", 0.335, 0, 0.2769], ["Ge", "4i", 0.4662, 0, 0.5734]], "relaxed_in": "r²SCAN", "starting_structure": "a guess, made by putting other elements into another crystal's structure, and relaxing or resizing it with learned potentials"}, "values": {"sites": {"Sr1": {"Vzz_1e21_V_per_m2": -2.45, "asymmetry": 0.08, "isotope": "87Sr", "quadrupole_coupling_size_MHz": 18.1, "highest_NQR_line_MHz": 3.01}, "Sr2": {"Vzz_1e21_V_per_m2": -2.15, "asymmetry": 0.57, "isotope": "87Sr", "quadrupole_coupling_size_MHz": 15.9, "highest_NQR_line_MHz": 2.57}, "Sr3": {"Vzz_1e21_V_per_m2": -1.66, "asymmetry": 0.59, "isotope": "87Sr", "quadrupole_coupling_size_MHz": 12.2, "highest_NQR_line_MHz": 1.98}, "Au": {"Vzz_1e21_V_per_m2": 42.8, "asymmetry": 0.07, "Vzz_axis": "at 88° to its shortest bond (to Ge)", "isotope": "197Au", "quadrupole_coupling_size_MHz": 566, "highest_NQR_line_MHz": 283}, "Ge1": {"Vzz_1e21_V_per_m2": 0.98, "asymmetry": 0.64, "isotope": "73Ge", "quadrupole_coupling_size_MHz": 4.67, "highest_NQR_line_MHz": 0.751}, "Ge2": {"Vzz_1e21_V_per_m2": 9.63, "asymmetry": 0.29, "isotope": "73Ge", "quadrupole_coupling_size_MHz": 45.7, "highest_NQR_line_MHz": 7.56}, "Ge3": {"Vzz_1e21_V_per_m2": -9.59, "asymmetry": 0.88, "isotope": "73Ge", "quadrupole_coupling_size_MHz": 45.5, "highest_NQR_line_MHz": 7.08}}}, "ground_state": {"method": "r²SCAN", "program": "dft", "energy_above_hull_meV_per_atom": 0, "magnetic_order": "none"}, "notes_on_the_results": {"notes": ["By Löwdin's projections in the DFT code, Au's d orbitals hold 9.62 electrons, and dxy + dx²−y² − (dxz + dyz)/2 − dz² is −0.04, with z along the axis of Vzz. These counts move charge from anions to cations, so they compare only between sites with like neighbours, and to about 0.03 electron. A positive imbalance makes Vzz more positive, but uneven p orbitals, which aren't counted, often outweigh it.", "The gradient at Au is less sure than the known error says. Those of linear gold(I) were 11 to 38% too small, and those of square-planar gold(III) up to 1.9 mm/s off, most of all where the measured one is near zero.", "At Sr1, Sr2, Sr3, Ge1, Ge2 and Ge3, a coarser mesh of k-points may change the gradient by up to a quarter, or by 0.04 × 10²¹ V/m² where it is small.", "Where the asymmetry is near 1, Vzz's sign and axis say little."]}, "run_times": {"this_property": ["r²SCAN single point with electric field gradients (14 atoms, 540 k-points): 30 s on 16 vCPUs (AMD EPYC).", "r²SCAN single point with electric field gradients on a coarser k-mesh as a check (14 atoms, 288 k-points): 3.1 min on 4 vCPUs (Intel Xeon).", "r²SCAN single point (14 atoms, 288 k-points): 27 s on 16 vCPUs (AMD EPYC).", "Together these used 28 vCPU-minutes."]}}